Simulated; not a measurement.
{"material": "amorphous Si₅₈N₂₆H₁₀O₆ at 2.644 g/cm³", "family": "covalent amorphous films", "design": {"base": "Si", "second": "O", "second_percent": 6, "third": "N", "third_percent": 26, "fourth": "H", "fourth_percent": 10, "packing": 103}, "nominal_atomic_percent": {"H": 10.0, "N": 26.0, "O": 6.0, "Si": 58.0}, "method": "One cell of this glass, which learned potentials quenched from the melt and DFT then relaxed. One cell's values scatter about the glass's. Springs hindered gas molecules from forming while it was hot, and O from bonding to C or H. The density is an input. So fast a quench leaves far more dangling bonds than a real film has, and the composition may really crystallise or unmix. VASP then calculated the cells in r²SCAN+rVV10 at one k-point, without spin. A cell counts as relaxed if no force is over 0.15 eV/Å. A learned potential proposes how the ions follow a strain or a field, and directions in which it slides are pinned. That can leave one cell's modulus a fifth too high. The moduli are Voigt's averages, an upper bound. Neighbours are counted within 0.4 Å of the sum of their covalent radii but not across four-membered rings, and their means are over the atoms other than hydrogen. The mean bond length averages each kind of bond's median, and leaves out bonds to hydrogen. The formation energy is from the elements' crystals and molecules, whose runs had their own cutoff and k-meshes, with no correction. The electrons' responses are plain r²SCAN's. The spectrum is of independent electrons on a finer mesh, with the empty bands raised by HSE06's shift. The index is at 633 nm, from ε∞ in a finite field, with that spectrum's dispersion. A defect's absorption can pull a cell's index below √ε∞.", "check_against_measurements": {"summary": "Against measurements on deposited films, at their measured densities, this method's mean error, and its root-mean-square error in a change, were: Young's modulus 15% high and 31% (9 cases, and 4 with no value); index 31% high and 76% (10 cases, and 7 with no value); dielectric constant κ 4% low and 23% (13 cases, and 1 with no value). Over amorphous materials of all sorts, they were 1% high and 2% for 50 bond lengths, and 1% high and 13% for 53 coordination numbers. The index did no better than predicting no change. No formation energy or thermal conductivity was compared.", "properties": {"Young's modulus": {"bar": "missed, with an error in a change of 31%, against a bar of 22% and 143% for predicting no change", "least_change_taken_as_resolved": "37%"}, "dielectric constant κ": {"bar": "missed, with an error in a change of 23%, against a bar of 15% and 40% for predicting no change", "least_change_taken_as_resolved": "27%"}, "mean bond length": {"bar": "missed, with an error in a change of 2.7% among films, against a bar of 2% and 22% for predicting no change", "least_change_taken_as_resolved": "4%"}, "mean coordination number": {"bar": "missed, with an error in a change of 13% (15% among films), against a bar of 10% and 69% for predicting no change", "least_change_taken_as_resolved": "17%"}}, "failed": {"refractive index": "an error in a change of 76%, against a bar of 3.5% and 18% for predicting no change"}}, "atoms_in_the_cell": {"H": 11, "N": 29, "O": 7, "Si": 65}, "density_g_per_cm3": 2.644, "youngs_modulus_gpa": 154.523, "mean_coordination": 3.574, "mean_bond_length_angstrom": 1.984, "formation_energy_ev_per_atom": -0.602, "pressure_gpa": 3.098, "bulk_modulus_gpa": 108.091, "shear_modulus_gpa": 61.234, "failures": [], "structure_from_the_learned_potential": {"cubic_cell_side_angstrom": 11.393, "positions_angstrom": {"H": [[3.759, 6.954, 0.066], [10.669, 6.326, 7.281], [2.329, 0.343, 4.38], [10.702, 6.877, 1.342], [0.719, 7.911, 7.572], [9.797, 11.034, 2.387], [1.045, 5.513, 6.536], [2.94, 9.012, 0.752], [1.42, 7.205, 0.119], [6.488, 5.684, 2.164], [1.689, 11.146, 7.408]], "N": [[0.4, 6.042, 9.524], [4.885, 8.248, 7.492], [5.148, 5.542, 4.088], [2.229, 9.433, 3.406], [6.048, 9.219, 5.15], [2.311, 4.779, 11.122], [0.868, 7.335, 4.66], [8.94, 5.35, 9.966], [2.6, 6.929, 2.408], [3.654, 7.633, 5.016], [3.98, 5.555, 6.803], [10.711, 3.844, 8.294], [3.337, 1.558, 2.619], [9.928, 3.21, 2.33], [2.712, 6.853, 8.982], [7.359, 10.445, 2.824], [1.411, 2.16, 0.624], [4.677, 10.762, 3.346], [2.464, 5.18, 4.377], [0.823, 2.292, 3.589], [0.791, 1.637, 9.075], [3.58, 10.232, 5.869], [11.008, 4.715, 4.472], [10.894, 3.946, 11.144], [5.742, 8.125, 2.664], [3.417, 1.601, 10.129], [1.036, 4.506, 2.068], [2.182, 4.097, 8.436], [1.193, 2.661, 6.37]], "O": [[0.533, 9.269, 1.085], [0.774, 8.83, 9.841], [0.429, 9.705, 5.979], [0.977, 0.072, 2.243], [11.0, 9.409, 3.496], [1.541, 11.107, 10.814], [10.343, 10.481, 10.818]], "Si": [[4.614, 2.628, 10.946], [8.837, 11.346, 5.668], [2.644, 7.572, 0.808], [2.909, 2.29, 6.107], [5.904, 5.856, 9.269], [8.733, 11.313, 3.368], [10.829, 0.757, 8.299], [0.277, 1.805, 5.171], [6.071, 2.3, 1.42], [3.994, 2.353, 4.086], [3.859, 5.915, 5.145], [5.083, 10.239, 0.412], [1.751, 1.301, 10.503], [10.557, 4.863, 9.704], [1.054, 3.86, 0.481], [8.715, 2.245, 3.165], [7.471, 3.442, 4.67], [9.011, 8.117, 5.55], [3.202, 10.586, 4.226], [6.042, 1.592, 5.326], [2.533, 5.211, 2.601], [8.512, 6.843, 3.676], [11.155, 8.618, 4.939], [3.069, 0.082, 6.972], [8.201, 5.257, 0.2], [4.244, 0.721, 8.836], [3.845, 4.508, 0.639], [2.357, 7.808, 3.871], [9.494, 3.376, 0.667], [8.01, 1.499, 0.354], [0.459, 9.92, 10.991], [2.004, 5.37, 9.557], [5.53, 3.944, 3.444], [9.313, 5.018, 4.86], [0.868, 3.076, 8.03], [9.417, 2.217, 5.563], [7.355, 9.645, 6.218], [6.258, 1.463, 7.744], [3.679, 3.968, 7.518], [9.272, 6.218, 6.824], [6.279, 9.116, 8.216], [5.84, 5.853, 0.152], [7.27, 3.536, 7.195], [4.531, 8.814, 5.917], [11.126, 11.186, 6.18], [8.274, 8.541, 9.347], [8.119, 6.307, 8.789], [9.439, 2.707, 7.866], [0.82, 9.906, 2.55], [4.637, 0.521, 2.031], [7.346, 10.672, 1.067], [5.509, 3.571, 8.938], [6.265, 6.618, 3.328], [5.77, 10.746, 9.726], [9.461, 10.618, 9.402], [11.36, 3.718, 3.135], [5.913, 8.1, 0.911], [8.125, 8.648, 0.28], [1.077, 7.525, 8.926], [4.186, 6.775, 8.064], [7.659, 0.716, 9.547], [0.927, 5.661, 5.092], [1.653, 1.537, 2.25], [5.991, 9.641, 3.49], [9.228, 7.0, 1.46]]}}, "structure_relaxed_by_dft": {"cubic_cell_side_angstrom": 11.393, "positions_angstrom": {"H": [[3.71, 6.974, 0.057], [10.643, 6.303, 7.301], [2.335, 0.37, 4.419], [10.699, 6.977, 1.352], [0.675, 7.951, 7.571], [9.809, 10.961, 2.333], [1.036, 5.51, 6.554], [2.895, 9.023, 0.727], [1.339, 7.184, 0.143], [6.579, 5.665, 2.175], [1.708, 10.991, 7.581]], "N": [[0.392, 6.048, 9.505], [4.908, 8.248, 7.485], [5.148, 5.541, 4.061], [2.228, 9.455, 3.416], [6.065, 9.232, 5.148], [2.292, 4.798, 11.116], [0.862, 7.321, 4.654], [8.932, 5.361, 9.957], [2.576, 6.956, 2.4], [3.659, 7.639, 5.012], [3.976, 5.558, 6.796], [10.703, 3.865, 8.264], [3.339, 1.542, 2.638], [9.946, 3.194, 2.317], [2.703, 6.868, 8.963], [7.365, 10.444, 2.795], [1.412, 2.17, 0.621], [4.694, 10.762, 3.352], [2.463, 5.186, 4.368], [0.853, 2.318, 3.586], [0.769, 1.655, 9.067], [3.592, 10.246, 5.883], [10.99, 4.722, 4.462], [10.884, 3.947, 11.126], [5.747, 8.116, 2.666], [3.402, 1.608, 10.124], [1.02, 4.524, 2.057], [2.188, 4.1, 8.433], [1.221, 2.669, 6.37]], "O": [[0.535, 9.279, 1.1], [0.777, 8.819, 9.867], [0.514, 9.666, 5.996], [0.958, 0.089, 2.25], [11.01, 9.406, 3.516], [1.532, 11.114, 10.812], [10.336, 10.471, 10.83]], "Si": [[4.573, 2.668, 10.956], [8.935, 11.258, 5.653], [2.58, 7.58, 0.794], [2.921, 2.232, 6.146], [5.897, 5.871, 9.299], [8.777, 11.258, 3.348], [10.817, 0.765, 8.267], [0.349, 1.767, 5.162], [6.026, 2.292, 1.414], [4.016, 2.311, 4.129], [3.864, 5.918, 5.132], [5.007, 10.211, 0.427], [1.731, 1.311, 10.499], [10.547, 4.87, 9.683], [1.039, 3.868, 0.476], [8.768, 2.19, 3.175], [7.501, 3.407, 4.615], [9.021, 8.113, 5.594], [3.207, 10.614, 4.234], [6.164, 1.426, 5.373], [2.51, 5.24, 2.599], [8.521, 6.913, 3.69], [11.17, 8.61, 4.962], [3.017, 0.028, 7.027], [8.218, 5.291, 0.206], [4.241, 0.738, 8.835], [3.826, 4.553, 0.624], [2.352, 7.822, 3.875], [9.488, 3.395, 0.67], [7.986, 1.519, 0.372], [0.459, 9.922, 11.002], [1.998, 5.381, 9.547], [5.534, 3.908, 3.471], [9.28, 5.033, 4.809], [0.867, 3.094, 8.014], [9.505, 2.107, 5.504], [7.379, 9.652, 6.217], [6.286, 1.525, 7.809], [3.694, 3.974, 7.525], [9.254, 6.178, 6.808], [6.276, 9.145, 8.214], [5.85, 5.864, 0.184], [7.216, 3.609, 7.145], [4.54, 8.822, 5.911], [11.219, 11.157, 6.176], [8.275, 8.552, 9.307], [8.12, 6.325, 8.777], [9.437, 2.763, 7.721], [0.819, 9.924, 2.566], [4.619, 0.501, 2.015], [7.297, 10.69, 1.042], [5.497, 3.607, 8.965], [6.293, 6.615, 3.323], [5.725, 10.729, 9.756], [9.47, 10.618, 9.406], [11.359, 3.722, 3.13], [5.878, 8.096, 0.909], [8.079, 8.673, 0.237], [1.063, 7.534, 8.913], [4.196, 6.777, 8.069], [7.616, 0.651, 9.583], [0.922, 5.649, 5.102], [1.657, 1.549, 2.252], [6.009, 9.64, 3.484], [9.216, 7.063, 1.457]]}}, "run_times": ["melt and quenches on learned NEPs in LAMMPS, and an anneal on PET-MAD-S 1.6, 6 runs (107 to 112 atoms): 3,084 to 7,433 s each on 4 vCPUs (AMD EPYC, Intel Xeon).", "r²SCAN+rVV10 relaxation in VASP, 6 runs (107 to 112 atoms): 451 to 1,254 s each on 16 vCPUs (AMD EPYC, Intel Xeon).", "r²SCAN response to a field in VASP, 3 runs (107 to 111 atoms): 1,071 to 2,158 s each on 16 vCPUs (Intel Xeon).", "a step, with no result: 9,504 s on 16 vCPUs (AMD EPYC).", "r²SCAN+rVV10 force constants in VASP, 3 runs (107 to 111 atoms): 543 to 1,383 s each on 16 vCPUs (AMD EPYC).", "r²SCAN+rVV10 elastic constants in VASP, 6 runs (107 to 112 atoms): 907 to 1,703 s each on 16 vCPUs (AMD EPYC, Intel Xeon).", "HSE06 levels in VASP, 4 runs (107 to 111 atoms): 107 to 140 s each on 16 vCPUs (AMD EPYC, Intel Xeon).", "r²SCAN optical spectrum in VASP, 4 runs (107 to 111 atoms): 459 to 592 s each on 16 vCPUs (AMD EPYC).", "r²SCAN response to a field in VASP, with no result: 7,007 s on 16 vCPUs (AMD EPYC)."]}